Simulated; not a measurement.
{"formula": "TiSi", "space_group": "Cmcm", "property": "phonon spectrum", "method": {"name": "harmonic phonons by finite displacements in r²SCAN", "program": "The DFT code for the forces and phonopy 4.13 for the interpolation, with our own scripts for the force constants and sums", "known_error": "In our tests on crystals that r²SCAN makes metals without moments, the entropy at 298 K was typically 2% from the measured one and at worst 13% too low (13 crystals), the highest optical frequency at Γ, without any longitudinal shift, typically 4% and at worst 14% (14), and the zone's boundary wasn't tested."}, "notes": ["The force constants are from frozen waves at 21 distinct wavevectors, on a superlattice that is at least 14 Å across.", "The electrons are smeared by 0.15 eV, which weakens any anomaly that comes from the Fermi surface.", "The sums over the modes are given whether or not the crystal survives to each temperature, and leave out anharmonicity, thermal expansion and the electrons' part.", "The k-points can move a metal's low modes far: in our tests a denser mesh raised one by half in one metal, and made a large imaginary one real in another.", "An instability that the Fermi surface causes between the calculated wavevectors could be missed, as could a weak one to a uniform strain.", "The Debye temperature is that of a Debye spectrum with the same mean frequency, and can lie far from the usual one, which rests on the sound waves.", "The dispersion's lines are in the reciprocal axes of the conventional cell, and run from Γ up to the wave that doubles the primitive cell. A point with * is interpolated, which is least sure for the lowest branches, and can make a real mode imaginary.", "Wavevectors q are in the reciprocal axes of the conventional cell. After ≡ comes the shortest equivalent one."], "structure": {"cell": {"a": 3.509, "b": 9.358, "c": 3.593}, "sites": [["Ti", "4c", 0, 0.144, 0.25], ["Si", "4c", 0, 0.4171, 0.25]], "relaxed_in": "r²SCAN", "starting_structure": "a calculated one from the Alexandria database"}, "values": {"has_imaginary_modes": false, "highest_frequency_cm-1": 475, "optical_frequencies_at_gamma_cm-1": [194, 203, 246, 356, 360, 367, 403, 422, 461], "frequencies_at_zone_boundary_cm-1": {"q = (1, 0, 0) ≡ (0, 1, 0)": [109, 114, 181, 188, 254, 256, 309, 357, 368, 382, 423, 471], "q = (1/2, 1/2, 0)": [167, 237, 240, 248, 258, 269, 297, 325, 341, 361, 426, 446], "q = (1/2, 1/2, 1/2)": [174, 174, 210, 210, 247, 247, 333, 333, 390, 390, 464, 464], "q = (0, 0, 1/2)": [185, 185, 248, 248, 272, 272, 321, 321, 326, 326, 461, 461], "q = (1, 0, 1/2) ≡ (0, 1, 1/2)": [226, 226, 254, 254, 266, 266, 316, 316, 322, 322, 456, 456]}, "dispersion_cm-1": {"(ζ, 0, 0)": {"ζ = 0": [0, 0, 0, 194, 203, 246, 356, 360, 367, 403, 422, 461], "ζ = 1/4*": [99, 140, 155, 223, 229, 245, 345, 348, 354, 381, 419, 456], "ζ = 1/2": [177, 225, 235, 252, 261, 269, 297, 330, 342, 356, 425, 446], "ζ = 3/4*": [168, 179, 199, 220, 249, 251, 310, 346, 349, 377, 426, 462], "ζ = 1": [109, 114, 181, 188, 254, 256, 309, 357, 368, 382, 423, 471]}, "(0, ζ, 0)": {"ζ = 0": [0, 0, 0, 194, 203, 246, 356, 360, 367, 403, 422, 461], "ζ = 1/4*": [38, 38, 82, 193, 203, 245, 356, 360, 367, 400, 425, 463], "ζ = 1/2": [72, 73, 157, 191, 199, 247, 352, 356, 367, 394, 429, 467], "ζ = 3/4*": [98, 101, 185, 192, 220, 253, 330, 357, 367, 386, 427, 470], "ζ = 1": [109, 114, 181, 188, 254, 256, 309, 357, 368, 382, 423, 471]}, "(0, 0, ζ)": {"ζ = 0": [0, 0, 0, 194, 203, 246, 356, 360, 367, 403, 422, 461], "ζ = 1/8*": [48, 72, 94, 205, 215, 245, 352, 355, 363, 397, 424, 467], "ζ = 1/4": [97, 138, 178, 233, 239, 242, 338, 344, 350, 380, 432, 474], "ζ = 3/8*": [144, 198, 214, 246, 262, 264, 314, 333, 334, 353, 444, 473], "ζ = 1/2": [185, 185, 248, 248, 272, 272, 321, 321, 326, 326, 461, 461]}}, "density_of_states": {"bin_width_cm-1": 25, "percent_of_modes": [0, 0, 0, 1, 2, 2, 4, 8, 10, 13, 10, 0, 6, 13, 9, 6, 1, 6, 10]}, "mean_frequency_cm-1": 296, "mean_frequency_by_element_cm-1": {"Ti": 248, "Si": 344}, "debye_temperature_of_the_mean_frequency_K": 568, "widest_gap_cm-1": 25, "branch_groups": [{"branches": 6, "range_cm-1": [0, 272], "kinetic_energy_percent": {"Ti": 78, "Si": 22}}, {"branches": 4, "range_cm-1": [297, 403], "kinetic_energy_percent": {"Si": 71, "Ti": 29}}, {"branches": 2, "range_cm-1": [419, 475], "kinetic_energy_percent": {"Si": 93}}], "zero_point_energy_meV_per_atom": 55.1, "vibrational_free_energy_meV_per_atom": {"50 K": 55, "100 K": 54, "200 K": 46, "298 K": 30, "600 K": -59, "1000 K": -235}, "vibrational_entropy_J_per_K_mol_atoms": {"50 K": 0.5, "100 K": 3.4, "200 K": 12.1, "298 K": 19.8, "600 K": 35.6, "1000 K": 48.0}, "isochoric_heat_capacity_J_per_K_mol_atoms": {"50 K": 1.5, "100 K": 7.9, "200 K": 17.2, "298 K": 20.9, "600 K": 23.8, "1000 K": 24.5}, "isochoric_specific_heat_at_298_K_J_per_g_K": 0.549, "mean_on_site_force_constant_N_per_m": {"Ti": 189, "Si": 212}, "rms_displacement_along_one_axis_at_298_K_Å": {"Ti": 0.062, "Si": 0.064}, "rms_displacement_along_one_axis_at_0_K_Å": {"Ti": 0.04, "Si": 0.045}, "rms_displacement_by_axis_at_298_K_Å": {"Ti": {"a": 0.062, "b": 0.06, "c": 0.063}, "Si": {"a": 0.067, "b": 0.064, "c": 0.06}}}, "measured": ["Measured on TiSi (Pnma): heat capacity 22.7 J/(K·mol of atoms) (298 K).", "Measured on TiSi (Pnma): heat capacity 45.4 J/(mol K) (298 K).", "Measured on TiSi (orthorhombic, Pnma): standard entropy 49 J/(mol K) (298 K).", "Measured on TiSi (Pnma): standard entropy 48.953 J/(mol K) (298 K).", "Measured on TiSi (orthorhombic, Pnma): standard entropy 49 J/(mol K), or 24.5 J/(K·mol of atoms) (298 K)."], "ground_state": {"method": "r²SCAN", "program": "dft", "energy_above_hull_meV_per_atom": 0, "magnetic_order": "none"}, "notes_on_the_results": {"notes": ["The zone's boundary is listed only where a wave doubles the cell. The softest mode there has 58% of its kinetic energy on Ti and 42% on Si, and moves the atoms mostly along c. Si moves furthest."]}, "run_times": {"this_property": ["r²SCAN single point (4 atoms, 2,304 k-points): 12 s on 4 vCPUs (AMD EPYC).", "r²SCAN single point, 70 runs: from 11 s (4 atoms, 2,304 k-points) to 65 s (16 atoms, 576 k-points) on 16 vCPUs, summing to 48 min.", "phonopy, phonon spectrum and thermal properties from given force constants (4 atoms): 2 s on 4 vCPUs (AMD EPYC).", "phonopy, phonon density of states from given force constants (4 atoms): 1 s on 4 vCPUs (AMD EPYC).", "phonopy, phonon dispersion from given force constants (4 atoms): 2 s on 4 vCPUs (AMD EPYC).", "Together these used 13 vCPU-hours."]}}